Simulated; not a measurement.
{"formula": "CdBe2Se3", "space_group": "Fdd2", "property": "point defect", "of": {"defect": "Br on Se's site", "site": ["Se", "16b", 0.0268, 0.4243, 0.6218]}, "method": {"name": "r²SCAN supercell at one k-point, searched from several starting structures in PBEsol, corrected for its size, and set against HSE06's band edges", "program": "VASP 6.6.1, with our DFT code for the band edges and the permittivity, and pydefect 0.10.1 for the correction"}, "notes": ["The remaining notes are on the crystal's structure and ground state.", "The gap in r²SCAN is typically 20 to 30% too narrow, by our tests."], "caution": "Some of these results are doubtful; see the notes after them.", "values": {"host_band_gap_eV": 3.34, "stable_charges": null, "transition_levels": [{"charges": "+1/0", "above_valence_band_eV": null, "below_conduction_band_eV": null}, {"charges": "0/-1", "above_valence_band_eV": null, "below_conduction_band_eV": null}], "formation_energy_with_fermi_level_at_valence_band_top_eV": {"+1": -0.91, "0": null, "-1": 4.8}, "formation_energy_with_fermi_level_in_mid_gap_eV": 0.76, "growth_for_these_energies": {"favours_the_defect": "most", "chemical_potentials_from_elements_at_0_K_eV": {"Br": -1.6, "Se": -1.53}, "in_equilibrium_with": ["the phases into which the crystal would decompose, in its place", "elemental Cd", "solid CdSe from the Materials Project", "solid CdBr₂ from the Materials Project"]}, "unpaired_electrons": {"+1": 0, "0": 1, "-1": 0}}, "structure": {"cell": {"a": 7.817, "b": 23.376, "c": 10.769}, "sites": [["Cd", "16b", 0.0056, 0.172, 0], ["Be", "8a", 0, 0, 0.0007], ["Be", "8a", 0, 0, 0.4989], ["Be", "16b", 0.0016, 0.1649, 0.4972], ["Se", "16b", 0.0033, 0.2635, 0.1389], ["Se", "16b", 0.0268, 0.4243, 0.6218], ["Se", "16b", 0.0283, 0.082, 0.6102]], "relaxed_in": "r²SCAN", "starting_structure": "a calculated one from the Alexandria database"}, "ground_state": {"method": "r²SCAN", "program": "our DFT code", "energy_above_hull_meV_per_atom": 52, "magnetic_order": "none"}, "notes_on_the_results": {"notes": ["Charges from +1 to −1 were calculated, in a supercell of 72 atoms whose images lie 10.8 Å apart. There, at one mean-value k-point, away from Γ, VASP relaxed 13 defect structures with PBEsol, and then, with r²SCAN, the best at each charge that the defect held. A relaxation stops, often at its first step in the second functional, once it is predicted to gain under 4 meV more in the first or 8 meV in the second, and that gain is counted. One that runs out of steps may have up to 50 meV left. The size correction (after Kumagai and Oba) uses a static permittivity of 8.8 to 9.3 by axis. Of three sites it is on the one that is lowest at a charge of +1, by 0.08 and 0.16 eV in PBEsol. Its other charges were started only there, and on another site its levels may differ.", "Aligned by the mean electrostatic potential, HSE06's valence-band top lies 0.31 eV below r²SCAN's, and its conduction-band bottom 0.11 eV above r²SCAN's, whose gap is 2.92 eV with the supercell's settings. Unless it is said below, a deep level stays put while those edges move, so its depth changes by that edge's shift.", "At a charge of +1, it has 2 Be at 2.34 Å and 2 Cd at 2.83 to 2.89 Å, where Se had 2 Be at 2.21 Å and 2 Cd at 2.61 Å. At a charge of −1, it has 2 Be at 2.19 Å and 2 Cd at 2.89 to 3.10 Å, where Se had 2 Be at 2.21 Å and 2 Cd at 2.61 Å, and lies 0.7 Å off the site, and one Cd atom has moved 0.8 Å off its site. At a charge of 0 the defect has the localised electron. 27% of its orbital is on one Cd, with 13% on one Br, 12% on another Cd and 30% in all on four Se, up to 4.4 Å away. The first Cd's 3 bonds to Se, of 2.57 Å, lengthen by between 0.06 and 0.26 Å, and its bond to Br, of 2.89 Å, hardly changes. The Cd moves 0.62 Å relative to those neighbours. Of the atoms that hold it, two Cd close from 4.39 to 3.19 Å.", "These energies put the crystal 52 meV per atom above its competing phases of other formulas, so it is taken as level with them, which narrows the chemical potentials' range or fixes them.", "The following capture's numbers are only for information, and aren't settled, since the energy of one of its two charges isn't. At a charge of 0 the defect can capture a hole from the valence-band top, which frees 2.83 eV. The atoms then move, by 11.4 amu^½ Å in mass-weighted distance, and give 1.16 eV to phonons, so the emission peaks at 1.67 eV. Of that relaxation, 0.09 eV is the correction for the cell's size, mostly for the ions' polarisation beyond it. The motion and its forces are only those within the cell. By the forces that set off that motion, the phonons' mean energy is 19 meV, and so the Huang–Rhys factor is 62. That makes the band 0.35 eV wide at half its height in the cold, and 0.59 eV at 300 K. The two states' parabolas cross 0.60 eV up, which is the classical barrier to capture without light. Any error in HSE06's gap passes into these energies.", "At a charge of 0 the electron is loosely trapped. In our tests such ones came out up to 1.1 eV deeper than in HSE06, so that charge's energy and levels aren't settled.", "These numbers aren't settled, and are only for information. The charges that came out stable are +1, 0 and −1. With the Fermi level at the valence-band top, the formation energy came out at 1.92 eV at a charge of 0. A localised carrier's energy is from an orbital of the distorted cell without it, and moves with its band edge from r²SCAN to HSE06. Counted from the valence-band top, the runs put the level (+1/0) at 2.83 eV and the level (0/−1) at 2.88 eV.", "Br₂ is taken as no richer than at 1000 K and 1 bar, and all else is at 0 K. With the Fermi level less than 0.91 eV above the valence-band top its energy is below zero, so it would form until it had pushed the Fermi level back. No growth is in equilibrium with so unstable a crystal. Its own atoms' chemical potentials are on average 0.05 eV higher than those that are used, and one element's may be many times that, which would shift the formation energies, but not the levels.", "Only the nearest neighbours are listed, so longer bonds may be left out. HSE06 often makes so wide a gap too narrow, by a few tenths of an eV or, in the widest, by over 2 eV, so levels may lie further from one edge or both than is given, and one just inside the true gap may be missed. The edges' error also passes into the formation energies of charged states, and of those with a shallow or localised carrier."], "on_the_method": {"known_error": "Twenty donors' levels were 0.15 eV from measured ones on average, but the seven deeper than 0.1 eV were 0.4 off and the worst 1.4; formation energies were 0.5 eV off for Schottky and Frenkel pairs, nearly all in halides, and a like calculation of neutral oxygen vacancies was 0.8 eV off."}}, "run_times": {"this_property": ["Our DFT code, r²SCAN single point (24 atoms, 25 k-points): 26 s on 4 vCPUs (AMD EPYC).", "Our DFT code, HSE06 single point with band energies (24 atoms, 25 k-points, bands at 2 k-points): 4.1 min on 16 vCPUs (AMD EPYC).", "Our DFT code, r²SCAN single point with band energies (24 atoms, 48 k-points, bands at 4 k-points): 36 s on 4 vCPUs (AMD EPYC).", "Our DFT code, r²SCAN DFPT Γ-point phonons, permittivity and Born charges with their ground state (24 atoms, 32 k-points, further k-points of its own for the field's response): 3.4 min on 16 vCPUs (AMD EPYC).", "pydefect, finite-size charge corrections, 18 runs: 2 to 3 s each on 4 vCPUs, summing to 45 s.", "Its runs, timed or not, include those on the perfect crystal, and any on an element, but not those behind its hull of competing phases."]}}